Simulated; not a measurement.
{"formula": "KNaNdNbO5", "space_group": "P4/nmm", "property": "refractive index and optical absorption", "method": {"name": "r²SCAN by independent particles, moved to HSE06's gap, without excitons, local fields, phonons or spin–orbit coupling", "program": "our DFT code"}, "notes": ["The 4f electrons of Nd are held in the core, so every transition from or to them is missing, and the real crystal can absorb light below these onsets.", "The onsets share the error of HSE06's gap. In our tests on 35 oxides of early transition metals to which it gave over 4 eV, HSE06's gap was always wider than the measured one, mostly an edge of absorption, by 1.0 eV on average.", "The remaining notes are on the crystal's structure and ground state.", "Nd is calculated as trivalent, with its 4f electrons held in the core, so their moment and levels are left out. Its PAW file is pslibrary's, regenerated with an added f projector that was set by agreement with VASP.", "The gap in r²SCAN is usually too narrow, but the 4f levels that are left out, above all Pr's and Tb's, can really lie inside a wide gap, and make the real one narrower still."], "values": {"refractive_index_at_long_wavelengths": 1.87, "electronic_permittivity": 3.49, "refractive_index_at_589_nm": 1.9, "refractive_index_at_589_nm_by_polarisation": {"across c": 1.91, "along c": 1.89}, "birefringence_at_long_wavelengths": 0.012, "birefringence_at_589_nm": 0.015, "abbe_number": 38, "onset_of_direct_absorption_at_1_per_μm_eV": 5.69, "onset_above_band_gap_eV": 0.82, "onset_of_direct_absorption_at_10_per_μm_eV": 5.81, "direct_absorption_at_589_nm_per_μm": 0, "efficiency_of_an_ideal_solar_cell_0.5_μm_thick_by_direct_absorption_percent": 0.0}, "structure": {"origin_choice": 2, "cell": {"a": 5.736, "c": 8.247}, "sites": [["K", "2a", 0.75, 0.25, 0], ["Na", "2c", 0.25, 0.25, 0.2413], ["Nd", "2b", 0.75, 0.25, 0.5], ["Nb", "2c", 0.25, 0.25, 0.7439], ["O", "2c", 0.25, 0.25, 0.9667], ["O", "8j", 0.0199, 0.0199, 0.6725]], "relaxed_in": "r²SCAN", "starting_structure": "a calculated one from the Materials Project"}, "ground_state": {"method": "r²SCAN", "program": "our DFT code", "energy_above_hull_meV_per_atom": 0, "magnetic_order_without_4f_moments": "none"}, "notes_on_the_results": {"notes": ["Every transition is moved up by 1.03 eV, which makes the least direct gap 4.87 eV, as in HSE06. That is also its band gap.", "The transition across r²SCAN's least direct gap, at Z, is forbidden or nearly so: its Kane energy 2|p|²/m is under 0.01 eV. The first transition at that point whose mean Kane energy is 1 eV or more lies 1.17 eV higher.", "Direct absorption that is under 1 per μm, but can still matter in a thick piece, begins at the least direct gap of 4.87 eV.", "Some polarisation reaches 1 per μm at 5.66 eV, and at 5.90 eV all of them do, a spread of 0.24 eV. By axis, it is first reached at 5.66 eV across c and 5.90 eV along c.", "Up to 12 eV, the mean ε₂, smoothed, has peaks of 2.7 at 6.2 eV, 4.1 at 7.4 eV and 6.5 at 9.1 eV."], "on_the_method": {"known_error": "We have no test with 4f electrons held in the core, and in our tests on 54 other crystals with direct gaps over 1.2 eV, it missed the refractive index measured below the gap by 3% on average."}}, "run_times": {"this_property": ["Our DFT code, HSE06 single point (18 atoms, 32 k-points): 32 s on 16 vCPUs (AMD EPYC).", "Our DFT code, r²SCAN single point with independent-particle optics, 2 runs (18 atoms, 64 k-points): 24 s (1 k-point for the optics, 53 empty bands) and 4.7 min (77 empty bands) on 4 vCPUs (AMD EPYC).", "Together these used 29 vCPU-minutes."]}}